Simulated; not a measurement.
{"formula": "BaRhGe3", "space_group": "I4mm", "property": "electric field gradients and quadrupole couplings", "method": {"name": "r²SCAN", "program": "dft", "known_error": "In our tests on 74 crystals, 83 quadrupole couplings of various elements lay typically 10% from the measured ones, and within 25% four times in five, though small ones can be far off."}, "notes": ["The gradients are for atoms at rest. Vzz is the tensor's principal value of largest size. A coupling is the size of eQVzz/h, for the isotope's tabulated quadrupole moment Q (Stone, IAEA, INDC(NDS)-0833, 2021). A site's number counts its element's sites in the structure's order."], "caution": "Some of these results are doubtful; see the notes after them.", "values": {"sites": {"Ba": {"Vzz_1e21_V_per_m2": 1.81, "asymmetry": 0.0, "Vzz_axis": "along c (towards a neighbouring Rh)", "isotope": "137Ba", "quadrupole_coupling_size_MHz": 10.3, "highest_NQR_line_MHz": 5.16}, "Rh": {"Vzz_1e21_V_per_m2": -1.41, "asymmetry": 0.0}, "Ge1": {"Vzz_1e21_V_per_m2": -7.16, "asymmetry": 0.0, "isotope": "73Ge", "quadrupole_coupling_size_MHz": 33.9, "highest_NQR_line_MHz": 5.65}, "Ge2": {"Vzz_1e21_V_per_m2": 14.8, "asymmetry": 0.14, "isotope": "73Ge", "quadrupole_coupling_size_MHz": 69.9, "highest_NQR_line_MHz": 11.6}}}, "structure": {"cell": {"a": 4.54, "c": 10.291}, "sites": [["Ba", "2a", 0, 0, 0], ["Rh", "2a", 0, 0, 0.3497], ["Ge", "2a", 0, 0, 0.5938], ["Ge", "4b", 0, 0.5, 0.2481]], "relaxed_in": "r²SCAN", "starting_structure": "a calculated one from the Materials Project"}, "ground_state": {"method": "r²SCAN", "program": "dft", "energy_above_hull_meV_per_atom": 11, "magnetic_order": "none"}, "notes_on_the_results": {"notes": ["At Rh, Ge1 and Ge2, a coarser mesh of k-points may change the gradient by up to a quarter, or by 0.04 × 10²¹ V/m² where it is small."]}, "run_times": {"this_property": ["r²SCAN single point with electric field gradients, 2 runs (5 atoms): 14 s (2,025 k-points) and 22 s (3,888 k-points) on 4 vCPUs (AMD EPYC)."]}}